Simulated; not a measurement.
{"formula": "ZrSnS3", "space_group": "Pnma", "property": "point defect", "of": {"defect": "interstitial Zr"}, "method": {"name": "r²SCAN+rVV10 supercell at one k-point, searched from several starting structures in PBEsol, corrected for its size, and set against HSE06's band edges", "program": "VASP 6.6.1, with our DFT code for the band edges and the permittivity, and pydefect 0.10.1 for the correction"}, "notes": ["Charges from +4 to −2 were calculated, in a supercell of 60 atoms whose images lie 10.0 Å apart. There, at one mean-value k-point, away from Γ, VASP relaxed 17 defect structures with PBEsol, and then, with r²SCAN+rVV10, the best at each charge that the defect held. A relaxation stops, often at its first step in the second functional, once it is predicted to gain under 4 meV more in the first or 8 meV in the second, and that gain is counted. One that runs out of steps may have up to 50 meV left. The size correction (after Kumagai and Oba) uses a static permittivity of 16 to 31 by axis.", "The remaining notes are on the crystal's structure and ground state.", "The gap in r²SCAN+rVV10 is typically 20 to 30% too narrow, by our tests."], "caution": "Some of these results are doubtful; see the notes after them.", "structure": {"cell": {"a": 9.303, "b": 3.728, "c": 13.83}, "sites": [["Zr", "4c", 0.1622, 0.25, 0.0484], ["Sn", "4c", 0.0445, 0.25, 0.6715], ["S", "4c", 0.0113, 0.25, 0.8921], ["S", "4c", 0.1702, 0.25, 0.4928], ["S", "4c", 0.2719, 0.25, 0.2167]], "relaxed_in": "r²SCAN+rVV10", "starting_structure": "a measured one from the Crystallography Open Database"}, "values": {"host_band_gap_eV": 1.52, "stable_charges": [4, 3, 2, 1, 0], "further_charges_may_be_stable": true, "transition_levels": [{"charges": "+4/+3", "above_valence_band_eV": 0.66, "below_conduction_band_eV": 0.86}, {"charges": "+3/+2", "above_valence_band_eV": 0.92, "below_conduction_band_eV": 0.61}, {"charges": "+2/+1", "above_valence_band_eV": 1.28, "below_conduction_band_eV": 0.25}, {"charges": "+1/0", "above_valence_band_eV": null, "below_conduction_band_eV": null}], "formation_energy_with_fermi_level_at_valence_band_top_eV": {"+4": -1.77, "+3": -1.11, "+2": -0.2, "+1": 1.08, "0": null}, "formation_energy_with_fermi_level_in_mid_gap_eV": 1.18, "growth_for_these_energies": {"favours_the_defect": "most", "chemical_potentials_from_elements_at_0_K_eV": {"Zr": -3.15}, "in_equilibrium_with": ["elemental Sn", "solid ZrS₂ from the Materials Project"]}, "opposite_growth": {"chemical_potentials_from_elements_at_0_K_eV": {"Zr": -4.5}, "in_equilibrium_with": ["solid ZrS₂ from the Materials Project", "solid SnS₂ from the Materials Project"], "adds_to_formation_energy_eV": 1.35}, "unpaired_electrons": {"+4": 0, "+3": 1, "+2": null, "+1": 1}, "capture_of_a_carrier": {"charge_before": 4, "captures": "electron", "zero_phonon_line_eV": 0.86, "relaxation_energy_eV": 0.31, "mean_phonon_energy_meV": 25, "huang_rhys_factor": 12.7, "classical_barrier_to_nonradiative_capture_eV": 0.24, "emission_peak_if_radiative_eV": 0.55, "emission_width_at_300_K_eV": 0.31}}, "ground_state": {"method": "r²SCAN+rVV10", "program": "our DFT code", "energy_above_hull_meV_per_atom": 0, "magnetic_order": "none"}, "notes_on_the_results": {"notes": ["Aligned by the mean electrostatic potential, HSE06's valence-band top lies 0.20 eV below r²SCAN+rVV10's, and its conduction-band bottom 0.20 eV above r²SCAN+rVV10's, whose gap is 1.13 eV with the supercell's settings. These values leave out spin–orbit coupling, which hardly changes the ground state's gap. Unless it is said below, a deep level stays put while those edges move, so its depth changes by that edge's shift.", "The level (+1/0) isn't given: a further electron may well be held like the one before it, but this method can't show how deeply. It isn't known whether the defect can turn negative.", "At a charge of +4, it has 5 S at 2.45 to 2.61 Å. At a charge of +3, with one unpaired electron and 77% of the atoms' spin on two Zr, it has 5 S at 2.50 to 2.61 Å and 1 Sn at 3.04 Å. At a charge of +2, it has 5 S at 2.52 to 2.63 Å, 1 Zr at 2.96 Å and 1 Sn at 3.01 Å. At a charge of +1, with one unpaired electron and 44% of the atoms' spin on one Zr, it has 5 S at 2.55 to 2.67 Å, 1 Sn at 2.92 Å and 1 Zr at 2.98 Å.", "From its element at 0 K, whatever else that would form, it costs 3.15 eV less.", "At a charge of +4 the defect can capture an electron from the conduction-band bottom, which frees 0.86 eV. The atoms then move, by 2.8 amu^½ Å in mass-weighted distance, and give 0.31 eV to phonons, so the emission peaks at 0.55 eV. Of that relaxation, 0.05 eV is the correction for the cell's size, mostly for the ions' polarisation beyond it. The motion and its forces are only those within the cell. By the forces that set off that motion, the phonons' mean energy is 25 meV, and so the Huang–Rhys factor is 13. That makes the band 0.21 eV wide at half its height in the cold, and 0.31 eV at 300 K. The two states' parabolas cross 0.24 eV up, which is the classical barrier to capture without light. Any error in HSE06's gap passes into these energies. Stiff modes rule the phonons' mean energy, so the Huang–Rhys factor is a lower bound. In our tests in GaN, this method's emission peaks were 0.15 to 0.9 eV too low.", "Where Zr has a partly filled d or f shell, its levels are less sure, since r²SCAN misplaces such a shell. The spin isn't settled, since with two unpaired electrons the charge of +2 lies only about 0.15 eV higher than with none.", "These further numbers aren't settled. By r²SCAN+rVV10's own states, at +4, +3, +2, +1 and 0, (+1/0) lies 0.31 eV inside the conduction band. A carrier in a wide orbital is counted from its band edge there, and moves with it from r²SCAN to HSE06. The energy of so spread an electron depends on the cell. At its one k-point, the perfect crystal's lowest empty level lies 0.30 eV above the conduction-band bottom.", "These numbers aren't settled, and are only for information. With the Fermi level at the valence-band top, the formation energy came out at 2.59 eV or less at a charge of 0. A bound isn't a run's energy, but that of the next charge with a weakly bound carrier added.", "With the Fermi level less than 0.44 eV above the valence-band top its energy is below zero, so it would form until it had pushed the Fermi level back.", "The size correction reaches 1.8 eV, so the energy at a charge of +4 is less sure. Each charge's spin was chosen at a k-point that splits degenerate levels, and in PBEsol unless another came close there, so a higher one may be the true one. Only its likeliest places were calculated, so a lower one may have been missed. Only the nearest neighbours are listed, so longer bonds may be left out."], "on_the_method": {"known_error": "This sort of defect wasn't checked systematically, but donors' levels deeper than 0.1 eV were 0.4 eV from measured ones on average, and anion vacancies' 0.6 eV; formation energies were 0.5 eV off for Schottky and Frenkel pairs, nearly all in halides, and a like calculation of neutral oxygen vacancies was 0.8 eV off."}}, "run_times": {"this_property": ["Our DFT code, r²SCAN single point, 2 runs (20 atoms): 8 s (20 k-points) and 48 s (84 k-points) on 4 vCPUs.", "Our DFT code, r²SCAN single point with band energies (20 atoms, 20 k-points, bands at 93 k-points): 15 s on 16 vCPUs (AMD EPYC).", "Our DFT code, r²SCAN single point with band energies (20 atoms, 20 k-points, bands at 14 k-points): 28 s on 4 vCPUs (Intel Xeon).", "Our DFT code, HSE06 single point with band energies (20 atoms, 32 k-points, bands at 3 k-points): 2.9 min on 32 vCPUs (AMD EPYC).", "Our DFT code, r²SCAN single point with band energies (20 atoms, 48 k-points, bands at 4 k-points): 16 s on 4 vCPUs (AMD EPYC).", "Our DFT code, r²SCAN DFPT Γ-point phonons, permittivity and Born charges with their ground state (20 atoms, 60 k-points, further k-points of its own for the field's response): 2.4 min on 16 vCPUs (AMD EPYC).", "pydefect, finite-size charge corrections, 21 runs: 2 to 3 s each on 4 vCPUs (AMD EPYC), summing to 45 s.", "Its runs, timed or not, include those on the perfect crystal, and any on an element, but not those behind its hull of competing phases."]}}